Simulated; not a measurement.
{"material": "amorphous SiO₂/largely crystalline HfO₂ with an oxide layer of B, at 10.9×10¹⁴ cations/cm²", "family": "thinner and thicker dipole layers between amorphous silica and largely crystalline hafnia", "design": {"dopant": "B", "codopant": null, "share": 50, "cations": 12}, "added_cations_1e14_per_cm2": {"B": 10.88}, "method": "Learned potentials made this structure. NEP89 quenched the two films, and PET-MAD relaxed them, and then, with every mass set to 25 u, melted the middle of the stack at 5000 K, held it at 3200 K for 4.5 ps, cooled it to 1400 K in 9 ps and then to 100 K, and relaxed it. r²SCAN at 500 eV (PAW, Γ point, dipole correction) then relaxed it for up to 12 steps, towards 0.12 eV/Å. Atoms tagged 0 stayed where the potentials put them, and those tagged 2 moved as one body. The undoped stacks' and crystalline oxides' values were calculated beforehand in the DFT code, with the same PAW files. A threshold shift is the vacuum step of a blank, which is the same stack with a layer of HfO₂, less this stack's. The blank's layer has as many cations as this one. What HSE06 adds to the blank is taken from a blank with eight. No cell was tested for whether bonds still join the silica to the hafnia.", "check_against_measurements": "At this dose the method failed its check. With La, Al and Y, mean shifts from the blank were 0.37 V off, where predicting no shift gives 0.29, though the three came out in the measured order. From the stack with no layer, which wasn't the check's zero, they were 0.20 V off. The measured values were interpolated or scaled from other doses, and the other elements and quantities are unchecked at this one. No measured shift was compared for B.", "limits": "There is no silicon channel, gate metal or fixed charge, and the layer was put at the interface by hand. The potentials have no explicit long-range electrostatics. PET-MAD's energies favour large dipoles more than r²SCAN's do, so it probably exaggerates differences between layers. The slab's free faces can set its gap. The melt's height is fixed by an assumed volume for each oxide, which the added thickness mostly repeats.", "note": "This is one small glass. Its step scatters from glass to glass by 0.6 to 1.2 V, depending on the layer, so only the mean of many is a prediction. A state's shares are as the DFT code divides it among the atoms, and another division would give other shares.", "zero_of_the_shifts": "The blank only adds HfO₂ to HfO₂, which should shift nothing, yet its vacuum step lies 0.41 ± 0.05 V from that of the stack with no layer, for an unknown cause. So the zero of these shifts is unsure by about that much, and those from the blank were mostly more negative than the measured ones. This layer's mean shift is negative from the blank and positive from the stack with no layer, so the calculation doesn't show which way it moves a threshold.", "threshold_shift_of_all_cells_V": {"mean": -0.184, "standard_error": 0.105, "cells": 127, "mean_from_the_stack_with_no_layer": 0.22}, "r2SCAN": {"vacuum_step_hafnia_less_silica_eV": -1.972, "slab_gap_eV": 3.971, "highest_filled_state_shares": {"Si": 0.04, "O": 0.96, "Hf": 0.0, "B": 0.0}, "lowest_empty_state_shares": {"Si": 0.0, "O": 0.44, "Hf": 0.56, "B": 0.0}, "threshold_shift_V": -0.104, "largest_force_left_eV_per_angstrom": 0.659, "dopants": {"B": {"effective_coordination_number": 2.87, "oxygen_bond_angstrom": 1.36, "share_of_its_oxygens_on_Si": 0.39, "share_of_its_oxygens_on_Hf": 0.55}}, "Si_O_Si_bridges": 40, "oxygens_on_one_Si": 16, "O_O_bonds": 0}, "structure_from_the_learned_potentials": {"cell_angstrom": [10.5, 10.5, 30.0], "elements": "Si Si Si O O Si O Si O O O O O Si O Si O Si O O O Si O O Si O O O O O Si Si Si O Si Si O Si O O O O Si O Si O O O O O Si Si O O O Si Si O O O Si O O Si O O O O O O O O Hf O O O Hf O O O O O O O O O O O Hf Hf O O O O Hf O Hf Hf Hf Hf Hf O O O O Hf O Hf O Hf Hf O O O O Hf O O Hf O Hf Hf Hf O O Hf Hf O Hf Hf O O O O Hf O O O O O O O O O B B O O O O B B O O O B O O B O O B O O O O B O B O B B O B", "tags": "100000100111101010100010000011111100110000011010001111111110111101101000122212212212222111111221112121211212122211211122211221112212212111221221111111111111111111111111111111", "positions_angstrom": [[4.419, 7.204, 11.817], [4.351, 6.326, 9.031], [2.448, 8.462, 8.182], [2.838, 4.144, 6.342], [7.627, 9.33, 5.484], [5.653, 1.527, 7.931], [4.967, 0.896, 9.231], [7.677, 0.293, 6.178], [6.146, 0.677, 6.612], [1.657, 5.092, 14.878], [7.957, 7.318, 12.666], [3.871, 6.313, 10.58], [3.582, 8.566, 11.942], [7.079, 5.138, 6.284], [4.173, 9.896, 15.431], [1.261, 4.443, 6.592], [2.993, 0.46, 10.853], [0.442, 7.311, 6.532], [2.541, 1.864, 8.573], [1.574, 8.473, 6.798], [0.241, 3.421, 5.79], [9.214, 2.897, 6.107], [5.205, 7.153, 16.417], [8.537, 1.519, 5.448], [8.112, 7.9, 6.114], [5.745, 7.101, 8.872], [7.882, 7.853, 7.735], [10.353, 6.924, 7.983], [1.878, 3.497, 10.459], [10.321, 0.238, 11.911], [0.064, 7.762, 9.49], [10.003, 0.304, 10.322], [7.42, 7.767, 14.162], [3.068, 4.037, 12.641], [7.291, 6.694, 8.724], [4.309, 4.074, 7.02], [6.272, 0.918, 14.918], [5.395, 10.216, 14.318], [3.362, 9.729, 8.53], [4.557, 2.524, 7.333], [8.149, 4.062, 5.723], [8.451, 0.153, 7.596], [8.473, 1.536, 8.465], [9.868, 9.253, 9.762], [3.38, 0.655, 9.291], [7.405, 5.312, 7.876], [1.583, 8.286, 9.509], [3.285, 7.091, 8.096], [7.002, 2.208, 8.534], [9.685, 7.836, 5.68], [3.353, 10.136, 12.2], [1.293, 6.585, 14.465], [7.882, 6.853, 10.258], [4.316, 6.303, 13.161], [0.489, 4.862, 12.098], [0.775, 0.836, 13.068], [4.268, 4.71, 13.472], [0.421, 1.503, 9.603], [2.087, 10.394, 13.176], [4.376, 4.826, 8.455], [1.618, 3.716, 12.022], [8.491, 6.175, 18.45], [6.972, 3.855, 10.794], [1.332, 2.84, 9.114], [0.984, 4.418, 8.211], [8.602, 1.022, 10.001], [6.193, 8.84, 14.072], [9.368, 2.627, 7.705], [0.111, 0.75, 14.562], [7.318, 6.586, 5.55], [1.026, 5.926, 5.954], [5.529, 4.662, 6.095], [2.529, 10.231, 20.836], [3.694, 6.482, 22.73], [6.181, 1.235, 24.489], [3.694, 9.981, 22.732], [5.903, 4.794, 19.283], [6.224, 6.482, 22.532], [0.976, 6.478, 22.553], [2.811, 7.103, 18.178], [6.18, 4.733, 24.486], [3.382, 1.228, 24.55], [0.51, 2.9, 15.632], [8.621, 8.23, 24.552], [0.936, 4.728, 24.509], [6.181, 8.238, 24.482], [8.95, 2.975, 22.738], [5.902, 0.719, 17.256], [5.617, 0.82, 19.233], [8.531, 9.993, 20.568], [10.421, 5.233, 17.37], [9.91, 4.754, 20.904], [2.73, 3.704, 17.768], [6.223, 9.989, 22.528], [2.233, 6.479, 24.133], [1.405, 9.15, 19.482], [2.023, 7.11, 19.907], [8.61, 2.873, 20.363], [10.068, 1.226, 23.032], [0.416, 9.972, 17.867], [7.474, 9.98, 24.117], [7.264, 1.139, 20.245], [0.978, 9.98, 22.552], [9.684, 1.187, 20.971], [4.423, 4.629, 20.58], [2.232, 2.977, 24.132], [7.426, 4.724, 20.532], [10.065, 4.726, 23.035], [9.219, 9.971, 18.799], [7.474, 6.479, 24.119], [2.233, 9.979, 24.133], [8.95, 9.978, 22.736], [9.645, 8.278, 21.036], [6.31, 5.078, 16.876], [6.225, 2.978, 22.53], [3.124, 3.162, 19.612], [2.15, 1.385, 19.721], [7.281, 8.225, 20.227], [7.473, 2.976, 24.118], [3.381, 8.229, 24.549], [4.812, 4.731, 23.013], [9.653, 3.409, 17.257], [8.631, 6.607, 20.41], [0.978, 2.973, 22.55], [3.696, 2.98, 22.734], [2.548, 3.566, 15.846], [3.503, 8.09, 16.626], [0.034, 6.743, 19.256], [4.811, 8.233, 23.011], [4.813, 1.231, 23.012], [10.286, 6.948, 14.957], [0.937, 8.23, 24.51], [8.62, 4.726, 24.55], [5.726, 6.789, 19.236], [10.066, 8.229, 23.035], [8.226, 3.857, 15.972], [3.263, 8.309, 20.923], [2.489, 10.025, 16.96], [0.937, 1.231, 24.51], [8.623, 1.226, 24.551], [10.263, 1.205, 16.915], [8.951, 6.478, 22.74], [3.38, 4.73, 24.548], [5.05, 2.806, 18.963], [3.181, 0.271, 16.016], [0.564, 6.223, 11.884], [4.683, 0.194, 12.948], [1.098, 2.38, 12.762], [3.014, 1.546, 15.688], [10.397, 8.674, 16.554], [9.757, 8.06, 15.517], [6.153, 6.254, 16.096], [2.386, 7.566, 15.17], [5.958, 7.553, 11.503], [8.564, 8.527, 15.032], [6.338, 3.918, 11.835], [4.186, 4.336, 15.014], [5.682, 4.045, 12.949], [7.28, 7.214, 11.46], [10.496, 3.258, 19.305], [8.073, 3.071, 18.5], [0.17, 1.572, 15.639], [1.215, 6.949, 12.851], [5.454, 9.229, 19.102], [1.726, 4.786, 20.119], [4.336, 0.853, 20.822], [6.125, 1.482, 16.174], [6.96, 6.435, 14.997], [0.464, 4.291, 20.084], [6.102, 2.842, 16.271], [6.929, 3.896, 16.322], [6.079, 8.084, 19.483], [0.004, 6.753, 10.755], [9.849, 6.08, 18.239]]}, "structure_after_r2SCAN": {"cell_angstrom": [10.5, 10.5, 30.0], "elements": "Si Si Si O O Si O Si O O O O O Si O Si O Si O O O Si O O Si O O O O O Si Si Si O Si Si O Si O O O O Si O Si O O O O O Si Si O O O Si Si O O O Si O O Si O O O O O O O O Hf O O O Hf O O O O O O O O O O O Hf Hf O O O O Hf O Hf Hf Hf Hf Hf O O O O Hf O Hf O Hf Hf O O O O Hf O O Hf O Hf Hf Hf O O Hf Hf O Hf Hf O O O O Hf O O O O O O O O O B B O O O O B B O O O B O O B O O B O O O O B O B O B B O B", "tags": "100000100111101010100010000011111100110000011010001111111110111101101000122212212212222111111221112121211212122211211122211221112212212111221221111111111111111111111111111111", "positions_angstrom": [[4.419, 7.28, 11.781], [4.351, 6.326, 9.031], [2.448, 8.462, 8.182], [2.838, 4.144, 6.342], [7.627, 9.33, 5.484], [5.653, 1.527, 7.931], [4.947, 0.915, 9.233], [7.677, 0.293, 6.178], [6.146, 0.677, 6.612], [1.643, 5.457, 14.921], [8.019, 7.641, 12.576], [3.853, 6.364, 10.572], [3.611, 8.657, 11.914], [7.079, 5.138, 6.284], [4.181, 10.174, 15.308], [1.261, 4.443, 6.592], [2.901, 0.499, 10.786], [0.442, 7.311, 6.532], [2.515, 1.887, 8.529], [1.574, 8.473, 6.798], [0.241, 3.421, 5.79], [9.214, 2.897, 6.107], [5.141, 7.454, 16.243], [8.537, 1.519, 5.448], [8.112, 7.9, 6.114], [5.745, 7.101, 8.872], [7.882, 7.853, 7.735], [10.353, 6.924, 7.983], [1.955, 3.593, 10.433], [10.299, 0.164, 11.86], [0.058, 7.794, 9.456], [10.024, 0.328, 10.278], [7.45, 8.086, 14.057], [2.896, 4.05, 12.827], [7.291, 6.694, 8.724], [4.309, 4.074, 7.02], [6.254, 1.209, 14.694], [5.375, 10.472, 14.171], [3.362, 9.729, 8.53], [4.557, 2.524, 7.333], [8.149, 4.062, 5.723], [8.451, 0.153, 7.596], [8.473, 1.536, 8.465], [9.896, 9.309, 9.65], [3.355, 0.676, 9.245], [7.405, 5.312, 7.876], [1.589, 8.283, 9.509], [3.285, 7.091, 8.096], [7.002, 2.208, 8.534], [9.685, 7.836, 5.68], [3.316, 10.22, 12.137], [1.302, 6.921, 14.407], [7.914, 7.02, 10.224], [4.264, 6.366, 13.112], [0.466, 4.945, 12.078], [0.734, 0.866, 12.964], [4.205, 4.785, 13.424], [0.419, 1.592, 9.64], [2.065, 10.465, 13.136], [4.376, 4.826, 8.455], [1.55, 3.768, 11.973], [8.396, 6.768, 18.003], [6.612, 4.592, 10.519], [1.354, 2.892, 9.117], [0.984, 4.418, 8.211], [8.609, 1.041, 10.0], [6.205, 9.127, 13.932], [9.368, 2.627, 7.705], [0.044, 0.894, 14.438], [7.318, 6.586, 5.55], [1.026, 5.926, 5.954], [5.529, 4.662, 6.095], [2.102, 10.48, 20.524], [3.217, 6.881, 22.371], [5.704, 1.634, 24.13], [3.217, 10.38, 22.373], [5.398, 5.168, 18.942], [5.746, 6.881, 22.173], [0.499, 6.877, 22.194], [2.666, 7.278, 18.034], [5.703, 5.132, 24.127], [2.905, 1.627, 24.191], [0.416, 3.193, 15.207], [8.144, 8.629, 24.193], [0.459, 5.127, 24.15], [5.704, 8.637, 24.123], [8.474, 3.374, 22.379], [5.83, 1.139, 17.027], [5.229, 1.166, 18.881], [8.218, 10.386, 20.148], [10.35, 5.603, 17.178], [9.518, 5.127, 20.546], [2.316, 3.837, 17.576], [5.746, 10.388, 22.169], [1.756, 6.878, 23.774], [1.119, 9.268, 19.303], [1.847, 7.291, 19.752], [8.304, 3.237, 19.915], [9.591, 1.626, 22.674], [0.423, 10.48, 17.751], [6.997, 10.379, 23.758], [6.864, 1.486, 19.857], [0.501, 10.379, 22.193], [9.302, 1.586, 20.634], [3.996, 4.977, 20.292], [1.756, 3.376, 23.773], [7.059, 5.061, 19.954], [9.588, 5.126, 22.676], [9.117, 10.432, 18.491], [6.997, 6.878, 23.76], [1.756, 10.378, 23.774], [8.473, 10.377, 22.377], [9.213, 8.654, 20.67], [6.229, 5.388, 16.69], [5.748, 3.377, 22.171], [2.727, 3.279, 19.409], [1.631, 1.374, 19.089], [6.918, 8.705, 19.725], [6.996, 3.375, 23.76], [2.904, 8.628, 24.19], [4.335, 5.13, 22.654], [9.666, 3.765, 16.932], [8.289, 7.006, 19.949], [0.501, 3.372, 22.191], [3.219, 3.379, 22.375], [2.437, 3.787, 15.627], [3.463, 8.394, 16.59], [-0.135, 7.028, 19.093], [4.334, 8.632, 22.652], [4.336, 1.63, 22.654], [10.308, 7.368, 14.853], [0.46, 8.629, 24.151], [8.143, 5.125, 24.191], [5.384, 7.156, 18.941], [9.59, 8.628, 22.676], [8.234, 4.36, 15.731], [3.089, 8.682, 20.642], [2.511, 10.329, 16.858], [0.46, 1.63, 24.151], [8.146, 1.625, 24.192], [10.25, 1.643, 16.693], [8.474, 6.878, 22.381], [2.903, 5.13, 24.189], [4.636, 3.144, 18.628], [3.165, 0.528, 15.849], [0.555, 6.306, 11.848], [4.629, 0.394, 12.806], [0.974, 2.392, 12.547], [2.928, 1.779, 15.471], [10.437, 9.16, 16.416], [9.78, 8.482, 15.427], [6.101, 6.576, 15.919], [2.41, 7.913, 15.067], [5.965, 7.585, 11.508], [8.536, 8.869, 14.976], [6.089, 4.299, 11.574], [4.196, 4.486, 14.979], [5.511, 4.05, 12.716], [7.311, 7.393, 11.413], [10.294, 3.582, 19.075], [8.059, 3.205, 18.042], [0.107, 1.864, 15.378], [1.228, 7.072, 12.767], [4.941, 9.551, 18.637], [1.443, 5.048, 19.984], [3.759, 1.439, 20.419], [6.132, 1.838, 15.909], [6.934, 6.751, 14.848], [0.161, 4.637, 19.857], [6.211, 3.177, 15.963], [6.95, 4.278, 16.103], [5.69, 8.481, 19.08], [-0.034, 6.802, 10.724], [9.755, 6.503, 17.962]]}, "run_times": ["melt and quench of 2 cells with the learned potential PET-MAD, 64 runs (174 atoms): 2,327 to 4,877 s each on 4 vCPUs (AMD EPYC, Intel Xeon).", "r²SCAN relaxation, 128 runs (174 atoms): 106 to 581 s each on 16 vCPUs (AMD EPYC, Intel Xeon).", "HSE06 single point, 4 runs (174 atoms): 406 to 969 s each on 16 vCPUs (AMD EPYC, Intel Xeon)."]}